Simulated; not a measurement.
{"material": "amorphous SiO₂/largely crystalline HfO₂ with an oxide layer of 50% Pr and 50% W", "family": "dipole layers between amorphous silica and largely crystalline hafnia", "design": {"dopant": "Pr", "codopant": "W", "share": 50}, "added_cations_1e14_per_cm2": {"Pr": 3.63, "W": 3.63}, "method": "Learned potentials made this structure. NEP89 quenched the two films, and PET-MAD relaxed them, and then, with every mass set to 25 u, melted the middle of the stack at 5000 K, held it at 3200 K for 4.5 ps, cooled it to 1400 K in 9 ps and then to 100 K, and relaxed it. r²SCAN in our DFT code at 500 eV (PAW, Γ point, dipole correction) then relaxed it for up to 12 steps, towards 0.12 eV/Å. Atoms tagged 0 stayed where the potentials put them, and those tagged 2 moved as one body. The undoped stacks' and crystalline oxides' values were calculated beforehand in our DFT code, with the same PAW files. A threshold shift is the vacuum step of a blank, which is the same stack with a layer of HfO₂, less this stack's. The learned potential is poor for open 4f shells, so it melted La in place of Pr, and only the DFT relaxation tells the two apart. There Pr is trivalent, with its 4f electrons held in the core, so their levels are left out of the gap.", "check_against_measurements": "This method missed its check: for six elements, differences between mean shifts were 0.32 V off, where 0.25 was allowed and predicting no change gives 0.44. That supports a large change's direction, and not its size. The other quantities are unchecked. No measured shift was compared for Pr. No measured shift was compared for W.", "limits": "There is no silicon channel, gate metal or fixed charge, and the layer was put at the interface by hand. The potentials have no explicit long-range electrostatics. PET-MAD's energies favour large dipoles more than r²SCAN's do, so it probably exaggerates differences between layers. The slab's free faces can set its gap. The melt's height is fixed by an assumed volume for each oxide, which the added thickness mostly repeats.", "note": "This is one small glass. Its step scatters from glass to glass by 0.6 to 1.2 V, depending on the layer, so only the mean of many is a prediction. A state's shares are as our DFT code divides it among the atoms, and another division would give other shares.", "caution": "Some of these results are doubtful; see the notes after them.", "zero_of_the_shifts": "The blank only adds HfO₂ to HfO₂, which should shift nothing, yet its vacuum step lies 0.26 ± 0.05 V from that of the stack with no layer, for an unknown cause. So the zero of these shifts is unsure by about that much, and those from the blank were mostly more negative than the measured ones.", "threshold_shift_of_all_cells_V": {"mean": -0.408, "standard_error": 0.081, "cells": 127, "mean_from_the_stack_with_no_layer": -0.145}, "r2SCAN": {"vacuum_step_hafnia_less_silica_eV": -0.809, "slab_gap_eV": 3.141, "highest_filled_state_shares": {"O": 0.95, "Si": 0.0, "Hf": 0.05, "W": 0.0, "Pr": 0.0}, "lowest_empty_state_shares": {"O": 0.4, "Si": 0.01, "Hf": 0.01, "W": 0.56, "Pr": 0.02}, "threshold_shift_V": -0.107, "largest_force_left_eV_per_angstrom": 0.071, "dopants": {"Pr": {"effective_coordination_number": 5.3, "oxygen_bond_angstrom": 2.404, "share_of_its_oxygens_on_Si": 0.39, "share_of_its_oxygens_on_Hf": 0.44}, "W": {"effective_coordination_number": 4.52, "oxygen_bond_angstrom": 1.827, "share_of_its_oxygens_on_Si": 0.28, "share_of_its_oxygens_on_Hf": 0.39}}, "Si_O_Si_bridges": 42, "oxygens_on_one_Si": 12, "O_O_bonds": 0}, "structure_from_the_learned_potentials": {"cell_angstrom": [10.5, 10.5, 31.0], "elements": "O O O O O O O O O O Si O O Si O Si O Si Si Si O O Si O Si Si O O O O O O O O O Si Si Si Si O O O O Si Si Si Si O O O O O O Si O Si Si Si O Si Si O O O Si O O O O O O O O O Hf O O Hf O O O O Hf Hf O Hf Hf O O O O O O O Hf Hf Hf O O O Hf O O O O Hf O O O O O Hf Hf O O O O Hf O O O Hf Hf O O Hf Hf O O O Hf O Hf O O Hf Hf O Hf O Hf O O O O O O O W O O O Pr Pr Pr O O O W O O O W O Pr O O O O W", "tags": "11111101011001100110110011000111111010000000110010101101010001010100000021221212222211112112111112211221111222121222221121212211222221111121221111111111111111111111111111", "positions_angstrom": [[2.066, 5.419, 12.645], [4.336, 6.63, 13.217], [9.082, 9.931, 11.12], [0.748, 0.795, 10.769], [10.418, 4.492, 13.925], [9.487, 1.735, 17.913], [4.453, 9.65, 7.18], [0.906, 2.088, 15.973], [8.537, 1.467, 6.732], [10.039, 5.312, 11.53], [3.664, 5.41, 12.361], [7.376, 3.233, 5.419], [0.946, 4.693, 7.421], [4.683, 2.817, 13.949], [5.679, 0.057, 10.949], [6.876, 3.673, 9.342], [5.668, 2.308, 6.944], [5.71, 0.087, 12.564], [0.576, 2.422, 10.541], [7.638, 4.477, 6.46], [7.622, 4.635, 10.446], [6.953, 2.121, 9.855], [7.037, 1.801, 6.204], [3.736, 7.984, 9.239], [9.968, 2.524, 16.586], [10.204, 10.254, 9.999], [4.227, 7.091, 6.833], [0.634, 2.072, 7.012], [2.06, 8.692, 7.314], [9.636, 10.099, 13.688], [4.298, 3.993, 12.843], [3.955, 5.749, 10.778], [7.244, 10.404, 13.014], [9.696, 3.209, 10.084], [8.038, 5.658, 15.317], [10.15, 5.696, 7.444], [7.915, 7.177, 14.765], [1.544, 3.213, 7.75], [5.978, 0.838, 9.591], [6.539, 0.26, 5.827], [0.088, 8.867, 9.146], [5.784, 6.479, 8.809], [7.687, 3.846, 7.958], [4.573, 2.698, 8.07], [5.466, 7.719, 12.788], [4.766, 6.946, 9.998], [0.469, 8.68, 7.564], [9.09, 5.178, 6.319], [5.665, 7.618, 11.172], [5.279, 3.87, 8.984], [4.98, 9.236, 13.105], [10.352, 9.984, 6.788], [1.061, 3.138, 11.908], [8.731, 0.26, 12.504], [9.738, 0.863, 8.919], [0.679, 4.594, 12.518], [5.798, 6.813, 7.202], [9.267, 4.765, 10.206], [4.536, 1.378, 9.026], [9.944, 0.983, 7.318], [3.575, 8.362, 7.65], [6.853, 7.33, 13.547], [6.461, 5.6, 6.373], [3.96, 10.398, 15.579], [6.073, 9.755, 7.043], [5.124, 1.491, 13.083], [9.519, 5.755, 8.938], [6.605, 8.215, 6.892], [3.15, 3.108, 7.409], [6.627, 10.364, 8.459], [1.504, 2.949, 9.338], [10.481, 7.232, 7.047], [4.658, 1.358, 23.764], [9.408, 9.534, 17.46], [1.156, 8.079, 25.154], [1.153, 9.332, 23.57], [1.884, 10.31, 17.107], [6.404, 5.494, 24.053], [4.814, 0.231, 19.848], [1.158, 6.607, 23.766], [6.404, 4.119, 25.523], [8.152, 9.334, 23.571], [9.905, 5.496, 24.053], [4.657, 2.827, 25.155], [6.31, 8.101, 21.719], [1.07, 4.172, 21.441], [10.31, 1.744, 19.762], [3.735, 3.037, 20.106], [8.155, 6.61, 23.763], [1.39, 5.487, 19.861], [7.566, 8.25, 15.937], [1.158, 4.081, 23.573], [3.61, 1.689, 17.369], [6.332, 2.471, 18.461], [9.864, 6.147, 19.753], [1.258, 9.471, 21.395], [0.733, 8.791, 18.149], [2.907, 1.679, 25.581], [2.905, 4.12, 25.532], [9.902, 3.894, 20.05], [8.139, 3.918, 21.269], [9.9, 1.681, 25.581], [2.907, 6.931, 25.581], [6.265, 2.876, 21.264], [1.58, 10.404, 14.412], [6.447, 6.771, 20.238], [7.702, 9.97, 19.535], [6.405, 9.371, 25.529], [8.156, 1.362, 23.755], [4.655, 6.609, 23.762], [4.766, 8.097, 19.72], [9.903, 0.245, 24.054], [4.752, 4.205, 21.455], [6.404, 6.928, 25.58], [9.905, 6.93, 25.579], [4.661, 9.334, 23.568], [4.652, 4.082, 23.572], [2.905, 0.245, 24.053], [2.925, 0.019, 21.937], [8.517, 7.472, 20.627], [1.154, 1.357, 23.77], [4.636, 9.378, 21.395], [4.657, 8.078, 25.153], [9.875, 10.18, 21.884], [2.906, 9.372, 25.522], [8.155, 2.829, 25.15], [6.563, 1.276, 19.995], [6.451, 0.092, 21.89], [8.155, 4.086, 23.567], [6.41, 1.678, 25.578], [8.154, 8.079, 25.154], [9.904, 4.122, 25.525], [6.408, 0.242, 24.053], [1.041, 2.266, 21.262], [2.882, 8.068, 21.451], [2.977, 6.795, 19.945], [8.07, 9.244, 21.46], [0.602, 7.943, 20.13], [1.155, 2.83, 25.158], [8.68, 2.494, 15.542], [2.906, 5.492, 24.058], [9.9, 9.372, 25.526], [0.856, 10.402, 19.573], [6.475, 5.332, 21.894], [7.808, 5.187, 19.648], [9.851, 5.283, 21.95], [2.917, 5.099, 21.926], [8.909, 1.835, 12.423], [0.418, 8.88, 14.236], [9.848, 4.114, 17.032], [3.305, 4.557, 17.59], [0.933, 8.209, 15.87], [7.244, 3.809, 17.065], [4.171, 9.658, 17.869], [0.171, 5.815, 15.892], [1.36, 2.772, 18.632], [8.481, 1.931, 20.672], [6.988, 7.583, 18.369], [3.075, 3.044, 18.419], [3.32, 2.366, 14.745], [4.711, 5.607, 19.986], [1.244, 8.11, 12.974], [2.485, 0.879, 15.669], [9.464, 7.521, 14.326], [8.134, 3.563, 13.601], [5.96, 3.333, 14.808], [10.12, 6.932, 17.942], [2.551, 7.857, 18.276], [6.456, 10.283, 17.245], [7.676, 9.083, 17.633]]}, "structure_after_r2SCAN": {"cell_angstrom": [10.5, 10.5, 31.0], "elements": "O O O O O O O O O O Si O O Si O Si O Si Si Si O O Si O Si Si O O O O O O O O O Si Si Si Si O O O O Si Si Si Si O O O O O O Si O Si Si Si O Si Si O O O Si O O O O O O O O O Hf O O Hf O O O O Hf Hf O Hf Hf O O O O O O O Hf Hf Hf O O O Hf O O O O Hf O O O O O Hf Hf O O O O Hf O O O Hf Hf O O Hf Hf O O O Hf O Hf O O Hf Hf O Hf O Hf O O O O O O O W O O O Pr Pr Pr O O O W O O O W O Pr O O O O W", "tags": "11111101011001100110110011000111111010000000110010101101010001010100000021221212222211112112111112211221111222121222221121212211222221111121221111111111111111111111111111", "positions_angstrom": [[2.076, 5.447, 12.614], [4.356, 6.643, 13.181], [9.062, 9.96, 11.116], [0.742, 0.797, 10.768], [10.438, 4.537, 13.905], [9.492, 1.899, 17.804], [4.453, 9.65, 7.18], [0.927, 2.21, 15.852], [8.537, 1.467, 6.732], [10.031, 5.306, 11.525], [3.675, 5.436, 12.313], [7.376, 3.233, 5.419], [0.946, 4.693, 7.421], [4.74, 2.9, 13.866], [5.688, 0.063, 10.949], [6.876, 3.673, 9.342], [5.668, 2.308, 6.944], [5.712, 0.104, 12.568], [0.568, 2.423, 10.537], [7.638, 4.477, 6.46], [7.622, 4.631, 10.449], [6.956, 2.121, 9.838], [7.037, 1.801, 6.204], [3.736, 7.984, 9.239], [10.011, 2.684, 16.489], [10.197, 10.253, 10.004], [4.227, 7.091, 6.833], [0.634, 2.072, 7.012], [2.06, 8.692, 7.314], [9.649, 10.237, 13.674], [4.337, 4.018, 12.717], [3.939, 5.772, 10.735], [7.24, 10.394, 13.014], [9.696, 3.214, 10.059], [8.109, 5.819, 15.267], [10.15, 5.696, 7.444], [7.97, 7.325, 14.665], [1.544, 3.213, 7.75], [5.978, 0.838, 9.591], [6.539, 0.26, 5.827], [0.088, 8.867, 9.146], [5.784, 6.479, 8.809], [7.687, 3.846, 7.958], [4.573, 2.698, 8.07], [5.477, 7.744, 12.75], [4.767, 6.96, 9.985], [0.469, 8.68, 7.564], [9.09, 5.178, 6.319], [5.67, 7.64, 11.14], [5.279, 3.87, 8.984], [4.972, 9.248, 13.091], [10.352, 9.984, 6.788], [1.059, 3.149, 11.898], [8.701, 0.321, 12.486], [9.738, 0.863, 8.919], [0.697, 4.609, 12.5], [5.798, 6.813, 7.202], [9.265, 4.762, 10.201], [4.536, 1.378, 9.026], [9.944, 0.983, 7.318], [3.575, 8.362, 7.65], [6.889, 7.352, 13.453], [6.461, 5.6, 6.373], [3.998, 10.564, 15.424], [6.073, 9.755, 7.043], [5.157, 1.529, 13.061], [9.519, 5.755, 8.938], [6.605, 8.215, 6.892], [3.15, 3.108, 7.409], [6.627, 10.364, 8.459], [1.504, 2.949, 9.338], [10.481, 7.232, 7.047], [4.679, 1.56, 23.572], [9.448, 9.714, 17.25], [1.177, 8.281, 24.962], [1.174, 9.535, 23.379], [1.918, 10.441, 16.954], [6.426, 5.696, 23.862], [4.831, 0.42, 19.661], [1.179, 6.81, 23.574], [6.425, 4.322, 25.332], [8.173, 9.537, 23.379], [9.926, 5.698, 23.862], [4.679, 3.029, 24.964], [6.336, 8.3, 21.532], [1.097, 4.36, 21.256], [10.311, 1.901, 19.655], [3.714, 3.247, 19.954], [8.176, 6.812, 23.572], [1.405, 5.671, 19.67], [7.574, 8.442, 15.764], [1.18, 4.284, 23.382], [3.601, 1.824, 17.244], [6.291, 2.697, 18.317], [9.882, 6.334, 19.591], [1.287, 9.654, 21.222], [0.749, 8.964, 18.003], [2.928, 1.882, 25.39], [2.926, 4.323, 25.34], [9.921, 4.059, 19.909], [8.151, 4.108, 21.104], [9.922, 1.883, 25.389], [2.929, 7.133, 25.39], [6.269, 3.079, 21.077], [1.63, 10.559, 14.248], [6.471, 6.976, 20.046], [7.75, 10.168, 19.34], [6.426, 9.573, 25.337], [8.177, 1.565, 23.563], [4.677, 6.812, 23.57], [4.79, 8.275, 19.544], [9.924, 0.447, 23.863], [4.774, 4.407, 21.267], [6.425, 7.131, 25.389], [9.927, 7.133, 25.388], [4.683, 9.536, 23.377], [4.674, 4.284, 23.381], [2.926, 0.447, 23.862], [2.946, 0.216, 21.742], [8.527, 7.664, 20.451], [1.176, 1.56, 23.579], [4.659, 9.57, 21.205], [4.678, 8.281, 24.962], [9.894, 10.406, 21.685], [2.927, 9.574, 25.331], [8.177, 3.031, 24.958], [6.569, 1.486, 19.803], [6.474, 0.288, 21.698], [8.177, 4.289, 23.376], [6.431, 1.88, 25.386], [8.176, 8.282, 24.963], [9.925, 4.325, 25.333], [6.429, 0.444, 23.861], [1.065, 2.449, 21.112], [2.91, 8.263, 21.266], [3.005, 6.967, 19.782], [8.09, 9.444, 21.277], [0.609, 8.113, 19.979], [1.177, 3.033, 24.966], [8.704, 2.67, 15.474], [2.928, 5.695, 23.866], [9.922, 9.574, 25.334], [0.876, 10.572, 19.409], [6.504, 5.536, 21.698], [7.831, 5.357, 19.429], [9.878, 5.497, 21.76], [2.939, 5.332, 21.727], [8.82, 1.896, 12.354], [0.487, 9.034, 14.098], [9.914, 4.268, 16.951], [3.23, 4.726, 17.414], [1.036, 8.328, 15.698], [7.405, 4.058, 17.007], [4.18, 9.832, 17.716], [0.18, 6.003, 15.754], [1.361, 2.911, 18.498], [8.472, 2.127, 20.527], [7.036, 7.781, 18.192], [3.065, 3.214, 18.263], [3.354, 2.537, 14.657], [4.747, 5.788, 19.788], [1.245, 8.282, 12.776], [2.517, 1.03, 15.536], [9.52, 7.638, 14.212], [8.156, 3.684, 13.541], [6.021, 3.472, 14.68], [10.137, 7.116, 17.777], [2.573, 8.05, 18.131], [6.45, 10.458, 17.077], [7.705, 9.295, 17.466]]}, "notes_on_the_results": {"known_limit": "Where our DFT code holds a lanthanide's 4f shell in the core, it uses pslibrary's PAW files with an added f projector. That projector was set by agreement with VASP, so a repeat in VASP isn't wholly independent. "}, "run_times": ["melt and quench of 2 cells with the learned potential PET-MAD, 64 runs (170 atoms): 2,576 to 5,684 s each on 4 vCPUs (AMD EPYC, Intel Xeon).", "r²SCAN relaxation in our DFT code, 128 runs (170 atoms): 158 to 1,750 s each on 16 vCPUs (AMD EPYC, Intel Xeon).", "HSE06 single point in our DFT code, 4 runs (170 atoms): 580 to 999 s each on 16 vCPUs (AMD EPYC, Intel Xeon)."]}